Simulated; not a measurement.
{"formula": "YHf4Ir5", "space_group": "P4/mmm", "property": "electric field gradients and quadrupole couplings", "method": {"name": "r²SCAN", "program": "dft", "known_error": "These runs use's own PAW data, which differ from the ground state's."}, "notes": ["The gradients are for atoms at rest. Vzz is the tensor's principal value of largest size. A coupling is the size of eQVzz/h, for the isotope's tabulated quadrupole moment Q (Stone, IAEA, INDC(NDS)-0833, 2021). A site's number counts its element's sites in the structure's order.", "Spin–orbit coupling is left out, which can move the gradients at and beside Hf and Ir. In our tests it moved some heavy elements' by next to nothing, and Bi's in Bi₂Se₃ by over half."], "caution": "Some of these results are doubtful; see the notes after them.", "values": {"sites": {"Y": {"Vzz_1e21_V_per_m2": -7.42, "asymmetry": 0.0}, "Hf1": {"Vzz_1e21_V_per_m2": 4.47, "asymmetry": 0.0, "isotope": "177Hf", "quadrupole_coupling_size_MHz": 364, "highest_NQR_line_MHz": 78.1}, "Hf2": {"Vzz_1e21_V_per_m2": 3.72, "asymmetry": 0.0, "isotope": "177Hf", "quadrupole_coupling_size_MHz": 303, "highest_NQR_line_MHz": 65.0}, "Ir1": {"Vzz_1e21_V_per_m2": -5.19, "asymmetry": 0.0, "Vzz_axis": "along c", "isotope": "191Ir", "quadrupole_coupling_size_MHz": 102, "highest_NQR_line_MHz": 51.2}, "Ir2": {"Vzz_1e21_V_per_m2": -15.7, "asymmetry": 0.0, "Vzz_axis": "along c", "isotope": "191Ir", "quadrupole_coupling_size_MHz": 309, "highest_NQR_line_MHz": 155}, "Ir3": {"Vzz_1e21_V_per_m2": -7.41, "asymmetry": 0.0, "Vzz_axis": "along c", "isotope": "191Ir", "quadrupole_coupling_size_MHz": 146, "highest_NQR_line_MHz": 73.1}}}, "structure": {"cell": {"a": 3.269, "c": 16.931}, "sites": [["Y", "1a", 0, 0, 0], ["Hf", "2g", 0, 0, 0.2102], ["Hf", "2g", 0, 0, 0.4046], ["Ir", "1d", 0.5, 0.5, 0.5], ["Ir", "2h", 0.5, 0.5, 0.1243], ["Ir", "2h", 0.5, 0.5, 0.3123]], "relaxed_in": "r²SCAN", "starting_structure": "a calculated one from the Alexandria database"}, "ground_state": {"method": "r²SCAN", "program": "dft", "energy_above_hull_meV_per_atom": 51, "magnetic_order": "none"}, "notes_on_the_results": {"notes": ["By Löwdin's projections in the DFT code, Ir1's d orbitals hold 8.01 electrons, and dxy + dx²−y² − (dxz + dyz)/2 − dz² is +0.06, with z along the axis of Vzz; Ir2's d orbitals hold 8.05 electrons, and dxy + dx²−y² − (dxz + dyz)/2 − dz² is −0.14, with z along the axis of Vzz; Ir3's d orbitals hold 8.02 electrons, and dxy + dx²−y² − (dxz + dyz)/2 − dz² is +0.04, with z along the axis of Vzz. These counts move charge from anions to cations, so they compare only between sites with like neighbours, and to about 0.03 electron. A positive imbalance makes Vzz more positive, but uneven p orbitals, which aren't counted, often outweigh it.", "The gradient at Ir1, Ir2 and Ir3 is less sure than the known error says.", "At Y, Hf1 and Hf2, a coarser mesh of k-points may change the gradient by up to a quarter, or by 0.04 × 10²¹ V/m² where it is small."]}, "run_times": {"this_property": ["r²SCAN single point with electric field gradients (10 atoms, 2,166 k-points): 1.9 min on 4 vCPUs (Intel Xeon).", "r²SCAN single point with electric field gradients on a coarser k-mesh as a check (10 atoms, 1,024 k-points): 97 s on 4 vCPUs (Intel Xeon).", "r²SCAN single point (10 atoms, 484 k-points): 27 s on 4 vCPUs (AMD EPYC).", "Together these used 16 vCPU-minutes."]}}